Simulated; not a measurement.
{"formula": "Sr2MgZn2Sn2(PO4)4", "space_group": "P1", "property": "Mössbauer parameters", "of": {"nucleus": "119Sn"}, "method": {"name": "r²SCAN", "program": "dft", "known_error": "In our tests its isomer shifts missed 27 measured ones by 0.12 mm/s on average, and its splittings were typically a quarter off, and too large for tin(II)."}, "notes": ["The parameters are for atoms at rest. Velocities are for the γ ray of 23.87 keV. The splitting has the sign of eQVzz, for the excited level's tabulated quadrupole moment Q of −132 mb (Stone, IAEA, INDC(NDS)-0833, 2021). A site's number counts its element's sites in the structure's order.", "The isomer shift is against CaSnO₃ or SnO₂, from the density at the nucleus by a straight line that is fitted to the measured shifts of 27 sites. How well it ranks similar crystals hasn't been tested.", "Spin–orbit coupling is left out, which can move the gradients at and beside Sn. In our tests it moved some heavy elements' by next to nothing, and Bi's in Bi₂Se₃ by over half.", "The remaining notes are on the crystal's structure and ground state.", "The gap in r²SCAN is typically 20 to 30% too narrow, by our tests."], "caution": "The crystal's structure or ground state is in some doubt; see the notes after the results.", "structure": {"cell": {"a": 5.262, "b": 8.013, "c": 9.887, "alpha": 105.26, "beta": 94.44, "gamma": 90.56}, "sites": [["Sr", "1a", 0, 0, 0], ["Sr", "1a", 0.45, 0.445, 0.9555], ["Mg", "1a", 0.4319, 0.3978, 0.5849], ["Zn", "1a", 0.0101, 0.6747, 0.6902], ["Zn", "1a", 0.5243, 0.8653, 0.305], ["Sn", "1a", 0.8188, 0.8735, 0.5313], ["Sn", "1a", 0.9884, 0.4261, 0.3074], ["P", "1a", 0.4689, 0.2099, 0.2358], ["P", "1a", 0.5119, 0.7974, 0.7479], ["P", "1a", 0.9531, 0.2793, 0.7215], ["P", "1a", 1.0029, 0.6995, 0.1565], ["O", "1a", 0.048, 0.2458, 0.8612], ["O", "1a", 0.1261, 0.4323, 0.6993], ["O", "1a", 0.1515, 0.6741, 0.0282], ["O", "1a", 0.1917, 0.7172, 0.2892], ["O", "1a", 0.2728, 0.8333, 0.8274], ["O", "1a", 0.2725, 0.309, 0.1601], ["O", "1a", 0.3572, 0.0261, 0.2062], ["O", "1a", 0.4509, 0.6486, 0.6127], ["O", "1a", 0.5009, 0.3003, 0.3926], ["O", "1a", 0.5958, 0.9618, 0.7075], ["O", "1a", 0.6758, 0.3401, 0.7238], ["O", "1a", 0.7254, 0.215, 0.1709], ["O", "1a", 0.7316, 0.7418, 0.8378], ["O", "1a", 0.8175, 0.8475, 0.1677], ["O", "1a", 0.83, 0.5346, 0.1494], ["O", "1a", 0.9891, 0.1268, 0.5927]], "relaxed_in": "r²SCAN", "starting_structure": "a calculated one from the Alexandria database"}, "values": {"sites": {"Sn1": {"isomer_shift_mm_per_s": 2.25, "quadrupole_splitting_mm_per_s": 4.65, "Vzz_1e21_V_per_m2": -54.1, "asymmetry": 0.48, "Vzz_axis": "at 87° to its shortest bond (to O)"}, "Sn2": {"isomer_shift_mm_per_s": 3.29, "quadrupole_splitting_mm_per_s": 2.27, "Vzz_1e21_V_per_m2": -27.3, "asymmetry": 0.17, "Vzz_axis": "at 32° to its shortest bond (to O)"}}, "mean_isomer_shift_mm_per_s": 2.77}, "ground_state": {"method": "r²SCAN", "program": "dft", "energy_above_hull_meV_per_atom": 112, "magnetic_order": "none"}, "notes_on_the_results": {"notes": ["By Löwdin's projections, Sn1's valence shell holds 1.59 s and 2.17 p electrons, of which the p orbital along the axis of Vzz holds 1.32 electrons, and the two across it 0.42 each on average; Sn2's valence shell holds 1.72 s and 1.33 p electrons, of which the p orbital along the axis of Vzz holds 0.64 electrons, and the two across it 0.34 each on average. These counts move charge from anions to cations, so they compare only between sites with like neighbours, and to about 0.03 electron. In our tests such counts followed large changes of a gradient, but not always those of about 10%. In a few test crystals an s electron was worth about +3.6 mm/s of shift, and a p electron −0.4.", "The remaining notes are on the crystal's structure and ground state.", "Started from a learned potential's guess instead, DFT relaxes the crystal into another form, with space group P1 and 14.83 Å³ per atom, which is 4 meV per atom lower.", "Another structure of this formula, one from the Materials Project in space group P1 too but with its atoms arranged differently, lies 7 meV per atom below the crystal."]}, "run_times": {"this_property": ["r²SCAN single point with electric field gradients (27 atoms, 105 k-points): 43 s on 16 vCPUs (Intel Xeon).", "r²SCAN single point (27 atoms, 105 k-points): 39 s on 16 vCPUs (Intel Xeon).", "Together these used 22 vCPU-minutes."]}}